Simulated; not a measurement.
{"formula": "Mo5Cr11", "space_group": "Pm", "property": "band gap", "method": {"name": "HSE06, without phonons or spin–orbit coupling", "program": "dft", "known_error": "In our tests HSE06 closed several narrow gaps, of up to 0.3 eV, and an optical one of 0.75 eV. A zero can also be false where the real crystal has a lower symmetry."}, "notes": ["The remaining notes are on the crystal's structure and ground state.", "r²SCAN puts the magnetic metals Cr, Fe and Co too low in energy beside many of their compounds, so one that has been made can seem unstable, most of all where that element is among its competing phases.", "r²SCAN can give a metal moments that are too large, or that the real one lacks, and can choose the wrong order."], "structure": {"cell": {"a": 6.038, "b": 6.052, "c": 6.048, "beta": 90.06}, "sites": [["Mo", "1a", 0, 0, 0], ["Mo", "1a", 0.0009, 0, 0.4974], ["Mo", "1b", 0.4972, 0.5, 0.0006], ["Mo", "2c", 0.7486, 0.2504, 0.7485], ["Cr", "1a", 0.497, 0, 0.0017], ["Cr", "1a", 0.4978, 0, 0.4973], ["Cr", "1b", 0.4961, 0.5, 0.4973], ["Cr", "1b", 1.0007, 0.5, 0.0017], ["Cr", "1b", 1.0009, 0.5, 0.4972], ["Cr", "2c", 0.2492, 0.2505, 0.7484], ["Cr", "2c", 0.2495, 0.2507, 0.2504], ["Cr", "2c", 0.7481, 0.2507, 0.2495]], "relaxed_in": "r²SCAN", "starting_structure": "a calculated one from the Alexandria database"}, "values": {"band_gap_eV": 0.0}, "ground_state": {"method": "r²SCAN", "program": "dft", "energy_above_hull_meV_per_atom": 115, "band_gap_eV": 0.0, "magnetic_order": "ferrimagnetic"}, "notes_on_the_results": {"notes": ["The valence and conduction bands overlap, by at least 0.32 eV.", "Neither spin has a gap at the Fermi level in HSE06."]}, "run_times": {"this_property": ["HSE06 single point with band energies (16 atoms, 90 k-points, bands at 14 k-points, spin-polarised): 2.9 min on 16 vCPUs (AMD EPYC).", "HSE06 single point (16 atoms, 90 k-points, spin-polarised): 2.9 min on 16 vCPUs (Intel Xeon).", "Together these used 92 vCPU-minutes."]}}